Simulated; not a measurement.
{"formula": "CrH", "space_group": "P6_3/mmc", "property": "the elastic constants, and the bulk, shear and Young's moduli", "method": {"name": "small strains, starting from the crystal as relaxed in revPBE+D3", "program": "our DFT code", "run_in": "revPBE+D3", "as_run": ["Our DFT code strained the relaxed crystal, in revPBE+D3."], "in_general": "The cell is strained slightly along each independent direction, its atoms are relaxed, and the elastic constants are read from the stresses, in the ground state's own method and magnetic order. The moduli are Hill's means for a dense polycrystal at 0 K. They say how a perfect crystal gives at first, and nothing of when it yields or breaks. Our DFT code, VASP or ABINIT gives the forces and stresses, and our own scripts fit the constants to them. Outside our DFT code they also relax the atoms, and they correct VASP's stress for its cutoff."}, "notes": ["Our DFT code strained the relaxed crystal, in revPBE+D3."], "structure": {"cell": {"a": 2.63, "c": 4.276}, "sites": [["Cr", "2c", "1/3", "2/3", 0.25], ["H", "2a", 0, 0, 0]], "relaxed_in": "revPBE+D3", "starting_structure": "a calculated one from the Alexandria database"}, "values": {"bulk_modulus_in_GPa": 274, "shear_modulus_in_GPa": 184, "Young's_modulus_in_GPa": 451}, "notes_on_the_results": {"notes": ["Elastic constants in GPa (atoms relaxed under strains of about 2%, x along a and y in the plane of a and b): C₁₁ = 487, C₁₂ = 178, C₁₃ = 152, C₃₃ = 526, C₄₄ = 218.", "A polycrystal, by Hill's mean: bulk modulus 274 GPa, shear modulus 184 GPa, Young's modulus 451 GPa, Poisson's ratio 0.23."]}, "run_times": {"this_calculation": ["Our DFT code, revPBE+D3 relaxation in a fixed cell for the elastic constants, 3 runs (4 atoms, 13,328 k-points): from 1 s (1 step) to 45 s (3 steps) on 16 vCPUs, summing to 87 s.", "Our DFT code, revPBE+D3 relaxation in a fixed cell for the elastic constants (4 atoms, 13,328 k-points, 1 step): 3 s on 4 vCPUs (AMD EPYC).", "Together these used 23 vCPU-minutes."]}}